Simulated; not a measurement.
{"formula": "Sc3Au2In3", "space_group": "P-62m", "property": "relaxed structure and formation energy", "method": {"name": "r²SCAN", "program": "our DFT code", "known_error": "On alloys and other crystals with few anions or none in our tests, it missed measured formation enthalpies by 0.05 eV per atom and volumes by 1.5% on average. Its competing phases and elements may have used any of our builds. Put on one zero, their energies agreed within 0.13 meV per atom in nine of ten, but about one magnetic run in fifty ended in another state."}, "notes": ["A learned potential took the relaxation's first steps, and DFT finished it. No distortion of lower symmetry was looked for, except any that an order of spins or orbitals brings, so the crystal may be unstable against one.", "The values with spin–orbit coupling rest on a further run, with no atom moved. All the others leave it out. In our tests on six compounds, our DFT code and VASP differed by 0.01 eV per atom on average in the coupling's effect on the formation energy.", "The hull is built from a list of measured and predicted phases of these elements, in the same method. Most of those were relaxed by a learned potential and then loosely by DFT, which in a few left the potential's cell as it was.", "In our tests the cohesive energies of 22 transition metals missed by 0.4 eV per atom on average, and a compound carries its elements' errors in proportion.", "The states at the Fermi level are averaged over about 0.1 eV.", "The formation energy is relative to hcp Sc (ferromagnetic in r²SCAN, unlike the real metal; the moments lower that metal by about 40 meV per Sc atom), fcc Au and tetragonal In.", "Our list of phases has no other structure of this formula, so none was compared."], "values": {"formation_energy_eV_per_atom": -0.708, "energy_above_hull_meV_per_atom": 0, "cohesive_energy_eV_per_atom": 3.97, "band_gap_eV": 0.0, "states_at_fermi_level_per_eV_per_atom": 0.49, "unenhanced_sommerfeld_coefficient_mJ_per_K2_per_mol_of_atoms": 1.16, "density_g_per_cm3": 8.6, "volume_Å3_per_atom": 21.09, "magnetic_order": "none", "formation_energy_with_spin_orbit_eV_per_atom": -0.729, "band_gap_with_spin_orbit_eV": 0.0, "states_at_fermi_level_with_spin_orbit_per_eV_per_atom": 0.5, "dimensions_of_bonding": 3, "is_polar": false, "nearest_neighbours_Å": {"Sc–Au": 2.85, "Au–In": 2.97}, "neighbours": {"Sc": "4 Au at 2.85 Å, 6 In (2 at 3.17 and 4 at 3.20 Å) and 2 Sc at 3.41 Å", "Au": "6 Sc at 2.85 Å and 3 In at 2.97 Å", "In": "2 Au at 2.97 Å, 4 In (2 at 3.06 and 2 at 3.41 Å) and 6 Sc (2 at 3.17 and 4 at 3.20 Å)"}, "shortest_distances_of_other_pairs_Å": {"Au–Au": 3.41}, "lowest_mixture_of_other_formulas": [{"formula": "ScAuIn", "space_group": "P-62c", "share_of_atoms": 0.562, "formation_energy_eV_per_atom": -0.748, "structure_is_by_analogy": true}, {"formula": "Sc5Au2In4", "space_group": "Pbam", "share_of_atoms": 0.344, "formation_energy_eV_per_atom": -0.695, "structure_is_by_analogy": true}, {"formula": "ScIn2", "space_group": "Cmmm", "share_of_atoms": 0.094, "formation_energy_eV_per_atom": -0.467, "structure_is_from": "the Materials Project"}], "energy_above_that_mixture_meV_per_atom": -5}, "structure": {"cell": {"a": 7.557, "c": 3.411}, "sites": [["Sc", "3f", 0.4125, 0, 0], ["Au", "2d", "1/3", "2/3", 0.5], ["In", "3g", 0.7666, 0, 0.5]], "relaxed_in": "r²SCAN", "before_relaxation": {"source": "a calculated one from the Open Quantum Materials Database", "space_group": "P-62m", "cell": {"a": 7.608, "c": 3.41}, "sites": [["Sc", "3f", 0.4108, 0, 0], ["Au", "2d", "1/3", "2/3", 0.5], ["In", "3g", 0.7671, 0, 0.5]]}}, "notes_on_the_results": {"notes": ["The relaxed crystal is itself among the listed phases, one from OQMD.", "No lower state came from starting with parallel or opposed spins."]}, "run_times": {"relaxation_and_ground_state": ["The learned potential PET-MAD, first guess at the structure, which DFT may not use (8 atoms): 15 s on 4 vCPUs (AMD EPYC).", "Our DFT code, r²SCAN single point, 9 runs: from 15 s (8 atoms, 63 k-points, spin-polarised) to 44 s (16 atoms, 5×5×5 k-mesh, spin-polarised, light settings) on 4 vCPUs (AMD EPYC), summing to 3.7 min.", "Our DFT code, r²SCAN single point, 3 runs (16 atoms, spin-polarised, light settings): from 26 s to 33 s (both of those: 180 k-points) on 16 vCPUs (AMD EPYC), summing to 86 s.", "Our DFT code, r²SCAN relaxation (8 atoms, 275 k-points, 5 steps): 21 s on 4 vCPUs (AMD EPYC).", "Our DFT code, r²SCAN single point with band energies (8 atoms, 324 k-points, bands at 140 k-points): 42 s on 4 vCPUs (AMD EPYC).", "Our DFT code, r²SCAN single point with density of states (8 atoms, 144 k-points, 1,152-point k-mesh for the density of states): 24 s on 4 vCPUs (AMD EPYC).", "Our DFT code, r²SCAN+SOC single point with density of states (8 atoms, 144 k-points, 1,152-point k-mesh for the density of states): 25 s on 16 vCPUs (AMD EPYC).", "Together these used 51 vCPU-minutes."]}}